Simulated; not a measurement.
{"formula": "ZrTi4In", "space_group": "Cmmm", "property": "magnetic ordering temperature, exchange couplings and magnons", "method": {"name": "r²SCAN linear response, with a classical Monte Carlo", "program": "The DFT code and UppASD 6.0.2"}, "notes": ["The spins are turned slightly, with all the electrons free to relax, and the energy is mapped on E = −Σ J e·e over pairs of unit vectors, so a positive J favours parallel spins.", "The response is on a k-mesh of 768 points, with 72 empty bands and a smearing of 0.1 eV.", "The model leaves out anisotropy, which can hold a collinear order against a small gain.", "The Curie–Weiss temperature is much rougher than an ordering temperature, and can have the wrong sign where couplings compete.", "A coupling's neighbours are the number of such pairs that an atom of its first site has, on average.", "An element's sites are numbered as they come in the structure.", "The remaining notes are on the crystal's structure and ground state.", "r²SCAN can give a metal moments that are too large, or that the real one lacks, and can choose the wrong order."], "caution": "Some of these results are doubtful; see the notes after them.", "values": {"neel_temperature_K": null, "mean_field_temperature_K": null, "curie_weiss_temperature_K": -269, "model_keeps_the_order": false, "magnon_bandwidth_meV": null, "mean_spins_with_what_they_induce_μB": {"Ti1": 0.62, "Ti2": 1.01}, "chief_couplings": [{"pair": "Ti1–Ti1", "distance_Å": 2.81, "neighbours": 2, "spins": "opposed", "J_meV": -6.2}, {"pair": "Ti1–Ti2", "distance_Å": 2.81, "neighbours": 2, "spins": "parallel", "J_meV": -7.5}, {"pair": "Ti1–Ti2", "distance_Å": 3.04, "neighbours": 4, "spins": "opposed", "J_meV": -8.4}, {"pair": "Ti1–Ti2", "distance_Å": 5.18, "neighbours": 4, "spins": "parallel", "J_meV": 0.9}, {"pair": "Ti2–Ti2", "distance_Å": 2.9, "neighbours": 2, "spins": "opposed", "J_meV": -15.9}, {"pair": "Ti2–Ti2", "distance_Å": 4.36, "neighbours": 2, "spins": "parallel", "J_meV": -3.0}, {"pair": "Ti2–Ti2", "distance_Å": 6.08, "neighbours": 2, "spins": "opposed", "J_meV": -2.6}, {"pair": "Ti2–Ti2", "distance_Å": 6.08, "neighbours": 4, "spins": "parallel", "J_meV": 0.8}, {"pair": "Ti2–Ti2", "distance_Å": 8.06, "neighbours": 1, "spins": "opposed", "J_meV": 3.4}]}, "structure": {"cell": {"a": 4.355, "b": 12.298, "c": 4.246}, "sites": [["Zr", "2a", 0, 0, 0], ["Ti", "4i", 0, 0.3221, 0], ["Ti", "4j", 0, 0.1723, 0.5], ["In", "2c", 0.5, 0, 0.5]], "relaxed_in": "r²SCAN", "starting_structure": "a calculated one from the Alexandria database"}, "ground_state": {"method": "r²SCAN", "program": "dft", "energy_above_hull_meV_per_atom": 35, "magnetic_order": "antiferromagnetic"}, "notes_on_the_results": {"notes": ["With all its spins parallel, the crystal lies 7.5 meV per spin above this order in r²SCAN, which is far less than in the model. So its spins don't follow the model, and none of these values can be relied on.", "In this calculation it is a metal.", "All of one atom's couplings add up to: Ti1 +32.6, Ti2 +55.3 meV. In such a sum each counts as positive where it favours this order. The model fades them out between 7 and 14 Å, and each sum is of the faded ones, though the chief couplings are given whole. In the model, parallel spins lie 59 meV per spin above this order, with the structure held.", "Cooled in UppASD, the model ends in a spiral or canted state, 0.53 meV per spin below this order. That gain is 2.4% of the cooled state's energy. In that state the Ti1–Ti1 pairs at 2.81 Å that are opposed in this order have a mean cosine of +0.15, and the Ti1–Ti2 pairs at 2.81 Å that are parallel in this order have a mean cosine of +0.33.", "In a classical Monte Carlo (UppASD) the cooled state orders at 116 K, against 183 K in mean field. Since that state isn't the collinear order that was calculated, neither of its temperatures is given as a value. Couplings from small turns may not hold so far from the calculated order, so they suggest only that turning some spins would lower it. Moments this small change their size as they turn, which the model leaves out, so the temperatures may be wrong by a factor of two or more."]}, "run_times": {"this_property": ["r²SCAN single point (6 atoms, 144 k-points, spin-polarised, light settings): 13 s on 4 vCPUs (AMD EPYC).", "r²SCAN single point with exchange couplings (6 atoms, 768 k-points, spin-polarised): 25 min on 16 vCPUs (AMD EPYC).", "UppASD, classical Heisenberg Monte Carlo temperature scan with the model's ground state (4 spins and 816 couplings per cell, supercells of some thousands of spins): 58 s on 16 vCPUs (AMD EPYC).", "Together these used 6.9 vCPU-hours."]}}